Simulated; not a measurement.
{"formula": "CrO2", "space_group": "P4_2/mnm", "property": "relaxed structure and ground state", "method": {"name": "r²SCAN+D3", "program": "dft", "in_general": "The crystal is relaxed with density functional theory in a plane-wave PAW code, using r²SCAN+D3, with spin. That is r²SCAN, a meta-GGA functional, with the D3(BJ) correction for dispersion forces. DFT starts from a learned potential's guess (PET-MAD or PET-OMat) where that lies near the starting structure, and from the starting structure too where the guess goes far. A few collinear magnetic orders are tried wherever a moment survives, and the relaxation keeps the starting symmetry unless such an order lowers it. All this is at 0 K, for perfectly ordered crystals, without zero-point energy, spin–orbit coupling or a Hubbard U. D3 adds an attraction between pairs of atoms, whose strength goes by their elements and their numbers of neighbours. It is used with Becke–Johnson damping and without its three-body term. D4 has one, but its pair terms differ too, since they depend on charges and have other fitted numbers. In the binding between layers, chains or molecules, that difference outweighed the triples in about half of 38 crystals that we compared. For some elements the pairs' strength can change abruptly with the number of neighbours, which put steps of up to 75 meV per atom in the energies of their measured crystals as we scaled the cells. Such steps turned up with Cr, Mn, Fe, Co, Ni, Ge, Mo, Tc, Ru, Pd, In, Sn, W, Re, Tl and Pb, though seldom with some of them.", "caveats": ["The ground state's runs didn't search the filling of the open d or f shell, so a state of lower energy, perhaps with a gap, may have been missed."]}, "notes": ["The dispersion term of r²SCAN+D3 can change abruptly with an atom's number of neighbours. As we scaled measured crystals' cells, this put steps of up to 53 meV per atom in the energies of some with Cr. We didn't check this crystal or its elements' references for such a step. One could make its cell and energy wrong."], "values": {"volume_Å3_per_atom": 9.35, "density_g_per_cm3": 4.97, "formation_energy_eV_per_atom": -2.205, "band_gap_eV": 0.0, "magnetic_order": "ferromagnetic", "net_spin_moment_μB_per_formula_unit": 2.0, "largest_atomic_spin_moment_μB": 1.83}, "structure": {"cell": {"a": 4.393, "c": 2.908}, "sites": [["Cr", "2a", 0, 0, 0], ["O", "4f", 0.3026, 0.3026, 0]], "relaxed_in": "r²SCAN+D3", "starting_structure": "a measured one from the Crystallography Open Database", "before_relaxation": {"space_group": "P4_2/mnm", "cell": {"a": 4.421, "c": 2.917}, "sites": [["Cr", "2a", 0, 0, 0], ["O", "4f", 0.301, 0.301, 0]]}}, "measured": ["Measured at an unlisted temperature: a = 4.421 Å and c = 2.917 Å (Baur and Khan, Acta Crystallographica B, 1971; COD 9007540). The relaxed volume is 1.6% smaller. In the measured cell, the relaxed fractional coordinates put every atom within 0.01 Å of its measured place."], "notes_on_the_results": {"notes": ["Relaxed CrO₂: space group P4_2/mnm, 6 atoms in the primitive cell, 9.35 Å³ per atom, 4.97 g/cm³", "Neighbours: Cr has 6 O (2 at 1.88 and 4 at 1.90 Å) [CrO₆ octahedron, angles 80 to 100°]. O has 3 Cr (1 at 1.88 and 2 at 1.90 Å). The shortest Cr–Cr distance is 2.91 Å.", "Formation energy: −2.205 eV per atom, from antiferromagnetic bcc Cr (space group Im-3m) and O₂ molecules.", "Magnetism: ferromagnetic, with a net moment of 2.00 μB per formula unit (μ₀M = 0.831 T). The moments within atomic spheres, whose radii are about 0.4 of each atom's shortest bond and so grow with it, are Cr 1.83, O −0.11 μB.", "This is the lowest state found from 16 collinear starts. On the structure relaxed from parallel spins, rougher runs with fewer k-points give the states these energies in meV per Cr, by the share of Cr–Cr pairs that are opposed: parallel, 0; none at 2.91 Å, 1/4 at 3.43 Å and half at 4.39 Å, +49; half at 2.91 Å, 1/4 at 3.43 Å and none at 4.39 Å, +74; none at 2.91 Å, half at 3.43 Å and half at 4.39 Å, +86; all at 2.91 Å, half at 3.43 Å and half at 4.39 Å, +171. With each relaxed and with the full k-points, the best other state lies 49 meV per Cr higher. The best other state turns over less often than the simplest orders do, as with two layers up and two down, or unevenly, as with one spin in four. The lowest of those simplest orders lies at +151 meV per Cr with the full k-points. The list leaves out further states, from +154 up.", "Band gap (r²SCAN+D3): none, so it is a metal. Its electrons could fill whole bands, but these overlap the next by at least 1.00 eV. The density of states at the Fermi level, averaged over about 0.1 eV, is 0.14 per eV per atom. Its spin polarisation is 100%, in favour of the majority spin. It is a half-metal: the minority spin has a gap of 2.49 eV, with the Fermi level 0.99 eV above the gap's lower edge."]}, "run_times": {"this_calculation": ["r²SCAN+D3 single point, 23 runs: from 2 s (6 atoms, 300 k-points, light settings) to 36 s (12 atoms, 150 k-points, spin-polarised, light settings) on 4 vCPUs, summing to 4.7 min.", "r²SCAN+D3 single point, 4 runs (spin-polarised): from 11 s (12 atoms, 768 k-points) to 30 s (24 atoms, 390 k-points) on 16 vCPUs (AMD EPYC), summing to 78 s.", "r²SCAN+D3 relaxation (6 atoms, 648 k-points, spin-polarised, 6 steps): 32 s on 4 vCPUs (AMD EPYC).", "r²SCAN+D3 relaxation, 5 runs (spin-polarised): from 38 s (12 atoms, 350 k-points, 10 steps) to 1.8 min (24 atoms, 180 k-points, 8 steps) on 16 vCPUs, summing to 5.0 min.", "r²SCAN+D3 single point with band energies (6 atoms, 1,536 k-points, bands at 354 k-points, spin-polarised): 7 s on 16 vCPUs (AMD EPYC).", "r²SCAN+D3 single point with band energies (6 atoms, 1,536 k-points, bands at 14 k-points, spin-polarised): 23 s on 4 vCPUs (AMD EPYC).", "s-dftd3, D3 dispersion energies at several volumes (6 atoms): 1 s on 4 vCPUs (AMD EPYC).", "Together these used 2.1 vCPU-hours."]}}